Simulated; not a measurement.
{"formula": "La6P2Se3S", "space_group": "C2/m", "property": "plasma frequency and Fermi velocity", "method": {"name": "r²SCAN+rVV10", "program": "The DFT code and BoltzTraP2 26.3.1", "known_error": "In our tests on 28 metals, its plasma frequencies missed the measured ones by 13% in the median and were mostly too high, most of all in the magnets Fe and FeSn, at 1.7 and 2.6 times the measured."}, "notes": ["The sums over the Fermi surface are at 300 K, without spin–orbit coupling. The plasma frequency is Drude's, unscreened. All electrons are taken to have one mean free path λ, which isn't calculated. Correlations that make electrons heavier are left out."], "caution": "Some of these results are doubtful; see the notes after them.", "values": {"plasma_frequency_eV": 3.69, "rms_fermi_velocity_1e5_m_per_s": 5.84, "resistivity_times_mean_free_path_1e-16_ohm_m2": 22.1, "lowest_plasma_frequency_eV": 3.33, "highest_plasma_frequency_eV": 3.87, "resistivity_times_mean_free_path_along_best_axis_1e-16_ohm_m2": 20.4, "resistivity_times_mean_free_path_along_worst_axis_1e-16_ohm_m2": 26.0}, "structure": {"cell": {"a": 18.652, "b": 4.253, "c": 8.564, "beta": 103.93}, "sites": [["La", "4i", 0.1639, 0, 0.5936], ["La", "4i", 0.1707, 0, 0.074], ["La", "4i", 0.4959, 0, 0.2573], ["P", "4i", 0.3341, 0, 0.1683], ["Se", "2a", 0, 0, 0], ["Se", "4i", 0.3336, 0, 0.6663], ["S", "2c", 0, 0, 0.5]], "relaxed_in": "r²SCAN+rVV10", "starting_structure": "a calculated one from the Alexandria database"}, "ground_state": {"method": "r²SCAN+rVV10", "program": "dft", "energy_above_hull_meV_per_atom": 2, "magnetic_order": "none"}, "notes_on_the_results": {"notes": ["The plasma frequency is 3.87 eV along b, 3.84 at 26° from [101] and 3.33 at 15° from [10−1], with a root mean square of 3.69. On their own k-mesh, these sums have 0.42 states per eV and atom at the Fermi level.", "The resistivity times λ is 20.4 × 10⁻¹⁶ Ω m² along b, 20.8 at 24° from [101] and 26.0 at 17° from [10−1], with a harmonic mean of 22.1.", "A check of the slopes at some points suggests that the interpolation makes the plasma frequency about 4% too low."]}, "run_times": {"this_property": ["r²SCAN+rVV10 single point with band energies, 19 runs (12 atoms, 135 k-points): from 15 s (bands at 69 k-points) to 1.9 min (bands at 1,491 k-points) on 16 vCPUs, summing to 20 min.", "BoltzTraP2, band interpolation and Boltzmann transport, 4 runs (12 atoms): from 3 s (5 bands, 69 irreducible k-points) to 9 s (6 bands, 1,352 irreducible k-points) on 4 vCPUs, summing to 20 s.", "BoltzTraP2, band interpolation and Boltzmann transport, 2 runs (12 atoms, 6 bands): 30 s (3,692 irreducible k-points) and 5.0 min (10,432 irreducible k-points) on 32 vCPUs (AMD EPYC).", "Together these used 8.3 vCPU-hours."]}}